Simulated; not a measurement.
{"formula": "CsTaI6", "space_group": "C2/c", "property": "band gap under pressure", "method": {"name": "r²SCAN+rVV10, from cells of slightly less and more volume with the shape and atoms relaxed, at 0 K", "program": "dft", "known_error": "In our tests of r²SCAN on nine mostly stiff crystals without moments, the gap's dE/d ln V was on average 1.0 eV from the measured one and its dE/dP 7 meV per GPa, though a soft crystal's error per GPa can be many times that."}, "notes": ["The slopes leave out spin–orbit coupling, which can change them.", "The remaining notes are on the crystal's structure and ground state.", "The gap of a halide in r²SCAN+rVV10 is typically 25 to 35% too narrow, by our tests.", "With spin–orbit coupling a gap in r²SCAN+rVV10 is usually too narrow, so it needn't be nearer the real one than the gap without."], "values": {"gap_slope_with_pressure_meV_per_GPa": -143, "gap_slope_with_log_volume_eV": 1.96, "least_direct_gap_slope_with_log_volume_eV": 1.91, "hydrostatic_bulk_modulus_GPa": 13.7}, "structure": {"cell": {"a": 13.571, "b": 7.075, "c": 13.753, "beta": 101.44}, "sites": [["Cs", "4e", 0, 0.0854, 0.25], ["Ta", "4c", 0.25, 0.25, 0], ["I", "8f", 0.0739, 0.4038, 0.8946], ["I", "8f", 0.147, 0.0693, 0.5346], ["I", "8f", 0.2124, 0.4121, 0.1712]], "relaxed_in": "r²SCAN+rVV10", "starting_structure": "a calculated one from the Materials Project"}, "ground_state": {"method": "r²SCAN+rVV10", "program": "dft", "energy_above_hull_meV_per_atom": 0, "band_gap_eV": 1.17, "band_gap_with_spin_orbit_eV": 0.83, "magnetic_order": "none"}, "notes_on_the_results": {"notes": ["With 2% less and more volume (steps of 0.02 in ln V), and the shape and atoms relaxed, the pressure changes by +0.29 and −0.26 GPa, which is a bulk modulus of 13.7 GPa. Each 1% of volume changes a by 0.30%, b by 0.38% and c by 0.33%, and the angles too.", "The r²SCAN+rVV10 gap changes by −40 meV when squeezed and by +39 meV when stretched, so dE/d ln V is 1.96 eV and dE/dP is −142.6 meV per GPa.", "The least direct gap changes by −39 meV when squeezed and by +38 meV when stretched, so its dE/d ln V is 1.91 eV and its dE/dP is −139.2 meV per GPa."]}, "run_times": {"this_property": ["r²SCAN+rVV10 relaxation in a fixed cell, 9 runs (16 atoms, 72 k-points): from 13 s (1 step) to 35 s (4 steps) on 16 vCPUs (AMD EPYC), summing to 3.6 min.", "r²SCAN+rVV10 single point with band energies, 3 runs (16 atoms, 16 k-points): from 8 s (bands at 14 k-points) to 11 s (bands at 26 k-points) on 16 vCPUs (AMD EPYC), summing to 29 s.", "Together these used 66 vCPU-minutes."]}}